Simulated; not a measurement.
{"formula": "MgHgTe2", "space_group": "I-42d", "property": "orbital make-up of the electronic states", "method": {"name": "r²SCAN+rVV10, with Löwdin's projections of the states", "program": "our DFT code", "known_error": "In our tests on 61 crystals, our DFT code and VASP agreed within 0.05 eV on a centre and 1 point on a share nine times in ten, but another choice of orbitals often changes a share by 10 to 60% of itself, and typically moves a centre by 0.1 eV, or by 0.3 for an early metal's d and 0.7 for a metal's p."}, "notes": ["Our DFT code projects the states on free atoms' orbitals, made orthogonal by Löwdin's method, and our own script averages over energy, so counts and shares are approximate.", "A shell's centre is the mean energy of the middle 80% of its filled states, over all its element's atoms, and its marks are the means around their 10% and 90% points. Its count includes its share of the bonds, so a formally empty shell has one too.", "Energies are from the valence-band top, and states are counted down to −17 eV. A shell may have gaps between its marks, so its centre is a mean and needn't be a level. Weight in a distant band can pull a mark far out, and the centre too.", "The shares of the highest filled and the lowest empty state are means over any states that are degenerate with them. Those within 0.3 eV can differ, since a flatter band nearby can outweigh that state.", "These states are calculated without spin–orbit coupling, which would split Hg 5d and Te 5p.", "The remaining notes are on the crystal's structure and ground state.", "The gap in r²SCAN+rVV10 is typically 20 to 30% too narrow, by our tests.", "With spin–orbit coupling a gap in r²SCAN+rVV10 is usually too narrow, so it needn't be nearer the real one than the gap without."], "caution": "Some of these results are doubtful; see the notes after them.", "structure": {"cell": {"a": 6.464, "c": 13.029}, "sites": [["Mg", "4a", 0, 0, 0], ["Hg", "4b", 0, 0, 0.5], ["Te", "8d", 0.2431, 0.25, 0.125]], "relaxed_in": "r²SCAN+rVV10", "starting_structure": "a calculated one from the Alexandria database"}, "values": {"filled_shells": {"Hg 5d": {"electrons_per_atom": 10.0, "centre_eV": -6.51, "lower_mark_eV": -6.7, "upper_mark_eV": -5.9}, "Te 5s": {"electrons_per_atom": 1.9, "centre_eV": -10.71, "lower_mark_eV": -11.0, "upper_mark_eV": -8.2}, "Te 5p": {"electrons_per_atom": 5.1, "centre_eV": -1.86, "lower_mark_eV": -4.5, "upper_mark_eV": -0.6}}, "shares_within_0.3_eV_of_the_valence_band_top_percent": {"Te 5p": 91, "Hg 5d": 5, "the rest": 3}, "shares_within_0.3_eV_of_the_conduction_band_bottom_percent": {"Te 5s": 21, "Te 5p": 21, "the rest": 57}, "shares_of_the_highest_filled_state_percent": {"Te 5p": 92, "Hg 5d": 6, "the rest": 2}, "shares_of_the_lowest_empty_state_percent": {"Te 5s": 26, "Te 5p": 11, "the rest": 63}}, "ground_state": {"method": "r²SCAN+rVV10", "program": "our DFT code", "energy_above_hull_meV_per_atom": 15, "magnetic_order": "none"}, "notes_on_the_results": {"notes": ["The rest of the states lies in shells that aren't named, such as most elements' outer s, or in no orbital, as between the atoms. At the conduction-band bottom it is so large that the named shells are a poor description. Most metals' empty p shells aren't projected on, so their neighbours' counts and shares take in part of that weight."]}, "run_times": {"this_property": ["Our DFT code, r²SCAN+rVV10 single point with density of states (8 atoms, 5×5×5 k-mesh, 10×10×10 k-mesh for the density of states): 23 s on 16 vCPUs (AMD EPYC)."]}}